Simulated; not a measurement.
{"formula": "VFeNiGa", "space_group": "I-4m2", "property": "plasma frequency and Fermi velocity", "method": {"name": "r²SCAN", "program": "The DFT code and BoltzTraP2 26.3.1", "known_error": "In our tests on 28 metals, its plasma frequencies missed the measured ones by 13% in the median and were mostly too high, most of all in the magnets Fe and FeSn, at 1.7 and 2.6 times the measured."}, "notes": ["BoltzTraP2 interpolated the bands from 205 irreducible k-points. The sums over the Fermi surface are at 300 K, without spin–orbit coupling. The plasma frequency is Drude's, unscreened. All electrons are taken to have one mean free path λ, which isn't calculated. Correlations that make electrons heavier are left out.", "These are the figures of the magnetic order that is given, and can change much with that order.", "The remaining notes are on the crystal's structure and ground state.", "r²SCAN puts the magnetic metals Cr, Fe and Co too low in energy beside many of their compounds, so one that has been made can seem unstable, most of all where that element is among its competing phases.", "r²SCAN can give a metal moments that are too large, or that the real one lacks, and can choose the wrong order."], "caution": "The crystal's structure or ground state is in some doubt; see the notes after the results.", "structure": {"cell": {"a": 4.062, "c": 5.824}, "sites": [["V", "2a", 0, 0, 0], ["Fe", "2c", 0, 0.5, 0.25], ["Ni", "2d", 0, 0.5, 0.75], ["Ga", "2b", 0, 0, 0.5]], "relaxed_in": "r²SCAN", "starting_structure": "a calculated one from the Alexandria database"}, "values": {"plasma_frequency_eV": 3.23, "rms_fermi_velocity_1e5_m_per_s": 2.75, "resistivity_times_mean_free_path_1e-16_ohm_m2": 13.4, "lowest_plasma_frequency_eV": 3.15, "highest_plasma_frequency_eV": 3.4, "resistivity_times_mean_free_path_along_best_axis_1e-16_ohm_m2": 12.0, "resistivity_times_mean_free_path_along_worst_axis_1e-16_ohm_m2": 14.2}, "ground_state": {"method": "r²SCAN", "program": "dft", "energy_above_hull_meV_per_atom": 38, "magnetic_order": "antiferromagnetic"}, "notes_on_the_results": {"notes": ["The plasma frequency is 3.15 eV in the ab plane and 3.40 along c, with a root mean square of 3.23. On their own k-mesh, these sums have 0.63 states per eV and atom at the Fermi level.", "The resistivity times λ is 14.2 × 10⁻¹⁶ Ω m² in the ab plane and 12.0 along c, with a harmonic mean of 13.4.", "The remaining notes are on the crystal's structure and ground state.", "The crystal's relaxation moved far from the starting structure.", "The crystal's structure is within 0.1 Å of space group F-43m."]}, "run_times": {"this_property": ["r²SCAN single point with band energies, 3 runs (8 atoms, 2,048 k-points, spin-polarised): from 33 s (bands at 84 k-points) to 40 s (bands at 320 k-points) on 16 vCPUs (AMD EPYC), summing to 1.8 min.", "BoltzTraP2, band interpolation and Boltzmann transport, 2 runs (8 atoms, 14 bands): 3 s (84 irreducible k-points) and 5 s (205 irreducible k-points) on 4 vCPUs (AMD EPYC).", "Together these used 29 vCPU-minutes."]}}